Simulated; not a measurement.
{"formula": "Mn4OF8", "space_group": "Cc", "property": "band gap and magnetic moments under pressure", "method": {"name": "r²SCAN+U (U = 1.7 eV on Mn), from cells of slightly less and more volume with the shape and atoms relaxed, at 0 K", "program": "dft", "known_error": "In our tests of r²SCAN on nine mostly stiff crystals without moments, the gap's dE/d ln V was on average 1.0 eV from the measured one and its dE/dP 7 meV per GPa, though a soft crystal's error per GPa can be many times that, and those tests say nothing of a magnet's slopes."}, "notes": ["The remaining notes are on the crystal's structure and ground state.", "In our tests on five chlorides and bromides, the gap in r²SCAN with a U was up to 1.5 eV too narrow. We have tested no fluoride, whose gap may be several eV too narrow.", "r²SCAN+U can choose the wrong magnetic order, or give one to a crystal that really has none."], "caution": "The crystal's structure or ground state is in some doubt; see the notes after the results.", "values": {"gap_slope_with_pressure_meV_per_GPa": -55.0, "gap_slope_with_log_volume_eV": 1.65, "least_direct_gap_slope_with_log_volume_eV": 1.65, "log_moment_slope_with_log_volume": 0.03, "hydrostatic_bulk_modulus_GPa": 29.9}, "structure": {"cell": {"a": 9.86, "b": 5.072, "c": 14.268, "beta": 94.32}, "sites": [["Mn", "4a", 0, 0.0162, 0], ["Mn", "4a", 0.0099, 0.0137, 0.3009], ["Mn", "4a", 0.1867, 0.421, 0.4186], ["Mn", "4a", 0.1858, 0.4699, 0.6548], ["O", "4a", 0.0002, 0.2313, 0.4055], ["F", "4a", 0.0325, 0.2244, 0.7041], ["F", "4a", 0.0362, 0.3132, 0.0762], ["F", "4a", 0.1604, 0.1597, 0.5504], ["F", "4a", 0.1402, 0.1927, 0.8832], ["F", "4a", 0.161, 0.2815, 0.2694], ["F", "4a", 0.3098, 0.4231, 0.0421], ["F", "4a", 0.3539, 0.3422, 0.7358], ["F", "4a", 0.3824, 0.287, 0.4053]], "relaxed_in": "r²SCAN+U (U = 1.7 eV on Mn)", "starting_structure": "a calculated one from the Materials Project"}, "ground_state": {"method": "r²SCAN+U", "program": "dft", "energy_above_hull_meV_per_atom": 82, "band_gap_eV": 1.54, "magnetic_order": "antiferromagnetic"}, "notes_on_the_results": {"notes": ["With 2% less and more volume (steps of 0.02 in ln V), and the shape and atoms relaxed, in the same magnetic order, the pressure changes by +0.62 and −0.57 GPa, which is a bulk modulus of 29.9 GPa. Each 1% of volume changes a by 0.04%, b by 0.61% and c by 0.37%, and the angles too.", "The r²SCAN+U gap changes by −34 meV when squeezed and by +32 meV when stretched, so dE/d ln V is 1.65 eV and dE/dP is −55.0 meV per GPa.", "The gap stays direct, so the least direct gap has nearly the same slope.", "The integral of the spin density's size, which is 1.40 μB per atom, changes by −0.05% when squeezed and by +0.05% when stretched, so d ln m/d ln V is 0.03.", "The remaining notes are on the crystal's structure and ground state.", "The crystal's relaxation moved far from the starting structure."]}, "run_times": {"this_property": ["r²SCAN+U relaxation in a fixed cell, 7 runs (52 atoms, 60 k-points, spin-polarised): from 4.5 min (4 steps) to 6.8 min (7 steps) on 16 vCPUs (Intel Xeon), summing to 40 min.", "r²SCAN+U single point with band energies, 3 runs (52 atoms, 60 k-points, bands at 50 k-points, spin-polarised): 2.5 to 3.3 min each on 16 vCPUs (Intel Xeon), summing to 8.9 min.", "Together these used 13 vCPU-hours."]}}